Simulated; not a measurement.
{"formula": "RbH2PO3", "space_group": "P2_1/c", "property": "point defect", "of": {"defect": "interstitial Li"}, "method": {"name": "DD-RSH-CAM supercell at one k-point, with the atoms held where r²SCAN left them after a search in PBEsol, and corrected for its size", "program": "VASP 6.6.1, with our DFT code for the band gap and the permittivities, and pydefect 0.10.1 for the correction"}, "notes": ["Charges from +1 to −1 were calculated, in a supercell of 112 atoms whose images lie 11.5 Å apart. There, at one mean-value k-point, away from Γ, VASP relaxed seven defect structures with PBEsol, and then, with r²SCAN, the best at each charge that the defect held. A relaxation stops, often at its first step in the second functional, once it is predicted to gain under 4 meV more in the first or 8 meV in the second, and that gain is counted. One that runs out of steps may have up to 50 meV left. The size correction (after Kumagai and Oba) uses a static permittivity of 4.7 to 5.6 by axis.", "Only its likeliest places were calculated, so a lower one may have been missed. Only the nearest neighbours are listed, so longer bonds may be left out.", "In our tests on nine oxides of Zn, Cd or main-group metals, DD-RSH-CAM's gap was always wider than the measured one, by 0.7 eV on average. So this gap may be too wide, and levels may lie nearer one edge or both than is given.", "The remaining notes are on the crystal's structure and ground state.", "The gap in r²SCAN is typically 20 to 30% too narrow, by our tests."], "caution": "Some of these results are doubtful; see the notes after them.", "values": {"host_band_gap_eV": 11.2, "stable_charges": [1], "further_charges_may_be_stable": true, "transition_levels": []}, "structure": {"cell": {"a": 7.547, "b": 8.695, "c": 12.535, "beta": 102.59}, "sites": [["Rb", "4e", 0.0531, 0.0192, 0.2305], ["Rb", "4e", 0.3992, 0.2408, 0.4875], ["H", "4e", 0.1945, 0.5906, 0.0187], ["H", "4e", 0.2676, 0.5916, 0.5487], ["H", "4e", 0.2357, 0.1505, 0.6931], ["H", "4e", 0.3704, 0.6384, 0.2444], ["P", "4e", 0.0719, 0.715, 0.0027], ["P", "4e", 0.4738, 0.5022, 0.2529], ["O", "4e", -0.0008, 0.7368, 0.1036], ["O", "4e", 0.062, 0.1891, 0.604], ["O", "4e", 0.1943, 0.6436, 0.4815], ["O", "4e", 0.3297, 0.1291, 0.7612], ["O", "4e", 0.395, 0.0052, 0.1374], ["O", "4e", 0.4497, 0.5149, 0.847]], "relaxed_in": "r²SCAN", "starting_structure": "a measured one from the Crystallography Open Database"}, "ground_state": {"method": "r²SCAN", "program": "our DFT code", "energy_above_hull_meV_per_atom": 4, "magnetic_order": "none"}, "notes_on_the_results": {"notes": ["VASP then ran DD-RSH-CAM on three of the defect's structures and on the perfect cell, with the atoms held. Those are the states that were stable in r²SCAN or might become so, and the hybrid hasn't tested any other charge. The valence-band top is the perfect cell's highest level, moved by r²SCAN's step from its k-point to the true top, and the gap of 11.2 eV is DD-RSH-CAM's by our DFT code. DD-RSH-CAM's share of exact exchange falls from 100% at short range to 44% at long range, which is the inverse of the crystal's electronic permittivity, and is half way between at 0.4 Å.", "The study in r²SCAN has these doubts. A charge more negative than 0 would be unusual for this defect, and isn't counted. Whether a charge more negative than +1 is stable isn't known, since that turns on an energy that this method can't give. The hybrid ran only on its structures, so a level beside a charge of −1 isn't settled here either.", "As the Fermi level rises through the gap, the defect's charge seems to go from +1 to −1. (+1/−1) isn't settled, and came out 7.86 eV above the valence-band top and 3.34 eV below the conduction-band bottom. It takes more than one electron at once (negative U), and there the charge 0 lies 1.43 eV higher.", "Counting from the valence-band top, the study from r²SCAN's energies, in HSE06's gap of 8.1 eV, has (+1/−1) at 5.60 eV. That puts (+1/−1) 2.50 eV below HSE06's conduction-band bottom. Not all of that study's levels are settled.", "At a charge of +1, it has 3 O at 1.92 to 2.03 Å and 1 H at 2.13 Å. At a charge of −1, it has 1 H at 1.71 Å, 2 O at 1.99 to 2.07 Å and 1 P at 2.51 Å, and one H atom has moved 2.0 Å off its site.", "At a charge of −1, DD-RSH-CAM leaves a force of 2.0 eV/Å, net of any in the perfect cell, on an atom, so that state might gain up to some tenths of an eV by relaxing.", "At a charge of −1 the defect has more electrons than its kind usually holds. The extra electrons may be trapped on the host's atoms beside it, and no run shows whether they would be lower if trapped far away."], "on_the_method": {"known_error": "This sort of defect wasn't checked systematically, but donors' levels deeper than 0.1 eV were 0.4 eV from measured ones on average, and anion vacancies' 0.2 eV."}}, "run_times": {"this_property": ["Our DFT code, r²SCAN DFPT permittivity and Born charges with their ground state (56 atoms, 12 k-points, further k-points of its own for the field's response): 80 s on 16 vCPUs (Intel Xeon).", "Our DFT code, RPA@r²SCAN dielectric matrix at one q-point with its ground state (56 atoms, 1 k-point, 3,349 empty bands, 100 eV screening cutoff): 6.5 min on 16 vCPUs (Intel Xeon).", "Our DFT code, DD-RSH-CAM single point (56 atoms, 12 k-points): 6.9 min on 32 vCPUs (Intel Xeon).", "Our DFT code, DD-RSH-CAM's screened stand-in single point with band energies (56 atoms, 12 k-points, bands at 2 k-points): 8.2 min on 32 vCPUs (Intel Xeon).", "Our DFT code, r²SCAN single point (56 atoms, 12 k-points): 10 s on 16 vCPUs (AMD EPYC).", "Our DFT code, HSE06 single point with band energies (56 atoms, 12 k-points, bands at 2 k-points): 3.8 min on 32 vCPUs (AMD EPYC).", "Our DFT code, r²SCAN single point with band energies (56 atoms, 24 k-points, bands at 4 k-points): 12 s on 16 vCPUs (AMD EPYC).", "Our DFT code, r²SCAN DFPT Γ-point phonons, permittivity and Born charges with their ground state (56 atoms, 12 k-points, further k-points of its own for the field's response): 2.8 min on 16 vCPUs (AMD EPYC).", "pydefect, finite-size charge corrections, 9 runs: 2 to 4 s each on 4 vCPUs, summing to 23 s.", "Its runs, timed or not, include those on the perfect crystal, and the semilocal search for the defect's structures."]}}